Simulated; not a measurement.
{"formula": "Sr3MgO", "space_group": "Pm-3m", "property": "Bader charges", "method": {"name": "r²SCAN+rVV10, with Bader's analysis of the density", "program": "our DFT code", "known_error": "In our tests on over 100 crystals, our DFT code's and VASP's mean charges of an element differed by 0.01 e in the median, and by about 0.3 e at most, in perchlorates, where our DFT code's match a calculation with all the electrons."}, "notes": ["A Bader charge is not an oxidation state: in a salt it's usually smaller, and in an alloy it also counts how the atoms share the space.", "Our own script averages the atoms' charges, and gives any maximum of the density on a bond between two like atoms of a non-metal or metalloid to those atoms.", "Electrons between the atoms, as in an electride, count as an atom's unless the density has a maximum there."], "caution": "The crystal's structure or ground state is in some doubt; see the notes after the results.", "values": {"mean_charges_e": {"Sr": 1.18, "Mg": -1.97, "O": -1.58}, "mean_basin_volumes_Å3": {"Sr": 23.6, "Mg": 57.8, "O": 18.6}}, "structure": {"cell": {"a": 5.282}, "sites": [["Sr", "3c", 0, 0.5, 0.5], ["Mg", "1a", 0, 0, 0], ["O", "1b", 0.5, 0.5, 0.5]], "relaxed_in": "r²SCAN+rVV10", "starting_structure": "a calculated one from the Alexandria database"}, "ground_state": {"method": "r²SCAN+rVV10", "program": "our DFT code", "energy_above_hull_meV_per_atom": 68, "magnetic_order": "ferromagnetic", "kind_of_order_is_decided_in_this_method": false}, "notes_on_the_results": {"notes": ["The remaining notes are on the crystal's structure and ground state.", "The magnetic order is undecided, since the lowest states are too close to rank with confidence. DFT often gives a metal weak moments that the real one lacks, so this one's may not be real."]}, "run_times": {"this_property": ["Our DFT code, r²SCAN+rVV10 single point with Bader charges (5 atoms, 686 k-points, spin-polarised): 27 s on 4 vCPUs (AMD EPYC)."]}}